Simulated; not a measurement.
{"material": "amorphous SiO₂/largely crystalline HfO₂ with an oxide layer of Po, at 10.9×10¹⁴ cations/cm²", "family": "thinner and thicker dipole layers between amorphous silica and largely crystalline hafnia", "design": {"dopant": "Po", "codopant": null, "share": 50, "cations": 12}, "added_cations_1e14_per_cm2": {"Po": 10.88}, "method": "Learned potentials made this structure. NEP89 quenched the two films, and PET-MAD relaxed them, and then, with every mass set to 25 u, melted the middle of the stack at 5000 K, held it at 3200 K for 4.5 ps, cooled it to 1400 K in 9 ps and then to 100 K, and relaxed it. r²SCAN at 500 eV (PAW, Γ point, dipole correction) then relaxed it for up to 12 steps, towards 0.12 eV/Å. Atoms tagged 0 stayed where the potentials put them, and those tagged 2 moved as one body. The undoped stacks' and crystalline oxides' values were calculated beforehand in the DFT code, with the same PAW files. A threshold shift is the vacuum step of a blank, which is the same stack with a layer of HfO₂, less this stack's. The blank's layer has as many cations as this one. What HSE06 adds to the blank is taken from a blank with eight. No cell was tested for whether bonds still join the silica to the hafnia.", "check_against_measurements": "At this dose the method failed its check. With La, Al and Y, mean shifts from the blank were 0.37 V off, where predicting no shift gives 0.29, though the three came out in the measured order. From the stack with no layer, which wasn't the check's zero, they were 0.20 V off. The measured values were interpolated or scaled from other doses, and the other elements and quantities are unchecked at this one. No measured shift was compared for Po.", "limits": "There is no silicon channel, gate metal or fixed charge, and the layer was put at the interface by hand. The potentials have no explicit long-range electrostatics. PET-MAD's energies favour large dipoles more than r²SCAN's do, so it probably exaggerates differences between layers. The slab's free faces can set its gap. The melt's height is fixed by an assumed volume for each oxide, which the added thickness mostly repeats.", "note": "This is one small glass. Its step scatters from glass to glass by 0.6 to 1.2 V, depending on the layer, so only the mean of many is a prediction. A state's shares are as the DFT code divides it among the atoms, and another division would give other shares.", "zero_of_the_shifts": "The blank only adds HfO₂ to HfO₂, which should shift nothing, yet its vacuum step lies 0.41 ± 0.05 V from that of the stack with no layer, for an unknown cause. So the zero of these shifts is unsure by about that much, and those from the blank were mostly more negative than the measured ones.", "threshold_shift_of_all_cells_V": {"mean": -0.994, "standard_error": 0.062, "cells": 125, "mean_from_the_stack_with_no_layer": -0.578}, "r2SCAN": {"vacuum_step_hafnia_less_silica_eV": -1.432, "slab_gap_eV": 1.734, "highest_filled_state_shares": {"O": 0.42, "Si": 0.0, "Hf": 0.01, "Po": 0.56}, "lowest_empty_state_shares": {"O": 0.49, "Si": 0.0, "Hf": 0.06, "Po": 0.45}, "threshold_shift_V": 0.079, "largest_force_left_eV_per_angstrom": 0.359, "dopants": {"Po": {"effective_coordination_number": 4.14, "oxygen_bond_angstrom": 2.135, "share_of_its_oxygens_on_Si": 0.29, "share_of_its_oxygens_on_Hf": 0.51}}, "Si_O_Si_bridges": 42, "oxygens_on_one_Si": 12, "O_O_bonds": 1}, "structure_from_the_learned_potentials": {"cell_angstrom": [10.5, 10.5, 31.0], "elements": "O O O O Si Si O Si Si Si Si O O Si O O O O Si O O O Si O O O Si Si O Si Si Si Si O O O O Si O O O Si O Si O O O O Si O O O O O O Si Si O Si O O O O O Si O O O O Si O O Hf O O O O O O O O O O O O O O Hf O Hf O Hf O O Hf O O O O O Hf Hf O Hf O O O O O Hf O Hf Hf Hf O Hf O Hf O Hf O O O O O O Hf Hf Hf O Hf O O O Hf Hf Hf O O O O Hf Hf O O Po Po Po O O Po O Po Po O O O Po O O O O O Po Po O O O Po O O Po O O O O O O O Po", "tags": "111001101011111101001001001001000101011101111011100000110100111010100101112111121122211222112212121121212222222112221212121211122212112121121112111111111111111111111111111111111111", "positions_angstrom": [[1.378, 4.766, 11.265], [10.384, 9.371, 9.644], [9.032, 7.377, 10.764], [1.158, 9.436, 7.255], [10.282, 9.322, 8.061], [7.139, 6.357, 14.08], [9.979, 10.24, 17.129], [3.871, 9.848, 6.569], [1.453, 4.925, 12.867], [7.702, 5.45, 6.52], [3.82, 0.219, 9.452], [3.859, 6.935, 10.784], [10.284, 4.465, 9.241], [9.054, 3.938, 13.813], [2.111, 6.458, 12.919], [10.456, 8.988, 12.272], [6.388, 6.367, 6.321], [7.8, 4.936, 13.628], [8.786, 3.986, 8.914], [4.925, 8.612, 6.399], [1.877, 2.74, 9.89], [4.45, 1.598, 8.89], [5.206, 7.167, 7.082], [7.953, 10.403, 14.619], [5.641, 7.363, 8.647], [8.546, 9.056, 5.481], [2.583, 7.447, 11.666], [4.771, 2.083, 7.377], [7.656, 3.997, 5.786], [1.301, 4.259, 9.753], [1.164, 9.407, 5.643], [3.706, 4.853, 7.977], [9.131, 0.048, 5.884], [4.79, 5.015, 9.229], [3.899, 6.18, 7.042], [8.064, 3.418, 10.257], [9.299, 10.493, 7.514], [8.199, 2.203, 11.308], [7.16, 9.188, 11.155], [0.628, 7.54, 20.12], [9.624, 7.906, 7.6], [7.56, 7.629, 11.428], [2.986, 8.801, 12.446], [6.404, 0.376, 14.546], [4.863, 10.197, 10.582], [0.422, 7.996, 5.235], [2.386, 0.292, 10.185], [6.475, 6.545, 10.885], [5.17, 6.457, 9.923], [3.931, 3.467, 7.145], [6.352, 2.299, 7.245], [4.395, 0.877, 6.334], [0.125, 0.099, 5.177], [2.744, 9.601, 5.384], [0.758, 4.217, 16.178], [1.4, 1.438, 10.725], [9.46, 7.758, 5.965], [8.948, 3.279, 15.304], [7.792, 2.586, 6.591], [8.871, 6.288, 5.744], [6.399, 5.472, 18.5], [8.791, 2.728, 12.725], [5.554, 6.163, 14.071], [8.246, 1.367, 5.602], [6.14, 10.38, 11.555], [8.867, 2.793, 7.803], [1.295, 7.502, 10.675], [2.251, 5.004, 8.676], [7.91, 5.144, 8.126], [10.383, 8.281, 10.83], [3.472, 9.816, 8.157], [1.772, 0.641, 17.082], [1.873, 2.625, 20.437], [4.02, 1.988, 12.644], [1.413, 9.486, 25.82], [1.738, 7.036, 15.919], [5.655, 5.818, 21.609], [8.352, 2.413, 22.067], [4.874, 7.314, 16.814], [6.656, 5.988, 25.823], [2.488, 4.024, 13.656], [5.852, 7.77, 20.134], [1.728, 7.736, 24.003], [9.471, 9.491, 25.77], [9.467, 5.995, 25.777], [0.341, 9.549, 21.703], [8.438, 0.615, 20.151], [5.508, 0.738, 25.391], [4.258, 4.246, 23.81], [8.1, 5.992, 24.301], [3.208, 9.503, 22.01], [4.555, 7.8, 21.706], [4.258, 0.739, 23.805], [6.984, 4.24, 24.007], [7.201, 6.145, 20.316], [6.982, 0.74, 24.007], [3.144, 6.003, 22.241], [4.214, 5.998, 25.768], [8.411, 7.769, 20.143], [0.398, 2.469, 21.885], [5.512, 4.24, 25.394], [4.516, 0.778, 21.551], [6.982, 7.74, 24.009], [4.46, 4.23, 21.798], [1.731, 0.738, 24.003], [9.51, 0.74, 23.817], [9.47, 2.49, 25.772], [6.657, 9.49, 25.823], [1.728, 4.242, 23.997], [2.846, 9.488, 24.287], [4.215, 9.491, 25.76], [9.759, 0.748, 21.684], [1.772, 5.936, 20.748], [0.265, 0.738, 25.398], [9.509, 4.242, 23.818], [5.508, 7.739, 25.395], [5.679, 9.553, 21.872], [0.266, 4.239, 25.398], [3.413, 2.06, 15.392], [0.263, 7.737, 25.401], [8.35, 9.46, 22.146], [1.412, 5.985, 25.821], [0.589, 4.338, 20.17], [1.413, 2.492, 25.814], [7.648, 7.493, 13.033], [0.448, 1.218, 19.674], [7.293, 2.284, 20.157], [2.848, 5.99, 24.29], [8.098, 9.49, 24.299], [4.215, 2.491, 25.759], [9.633, 4.227, 21.692], [6.656, 2.49, 25.818], [7.871, 2.514, 18.152], [8.347, 6.044, 22.125], [8.1, 2.49, 24.297], [9.713, 7.788, 21.713], [2.847, 2.491, 24.285], [8.091, 4.242, 20.319], [3.225, 1.063, 20.005], [9.51, 7.737, 23.817], [0.338, 5.98, 22.105], [1.219, 9.091, 16.32], [7.075, 9.469, 20.345], [4.257, 7.738, 23.807], [6.823, 9.237, 18.202], [3.659, 7.014, 14.977], [3.575, 1.81, 17.477], [9.913, 10.462, 13.545], [4.926, 3.404, 17.85], [9.095, 5.165, 17.791], [7.688, 4.092, 16.855], [3.144, 2.5, 22.148], [1.9, 9.231, 19.993], [3.018, 0.195, 13.464], [9.976, 8.818, 14.867], [2.268, 8.686, 18.027], [1.225, 10.457, 14.598], [0.064, 1.657, 17.648], [10.144, 7.697, 17.12], [5.791, 9.975, 15.764], [3.163, 7.528, 20.221], [5.656, 2.698, 21.39], [7.768, 6.724, 15.547], [4.391, 5.388, 18.011], [4.441, 3.317, 14.088], [3.187, 4.373, 20.239], [10.331, 1.625, 10.209], [3.889, 5.126, 16.028], [8.465, 8.621, 16.316], [1.369, 1.163, 12.333], [6.142, 1.936, 14.712], [0.626, 5.709, 17.36], [5.906, 0.688, 19.973], [3.253, 9.172, 15.6], [2.068, 2.914, 18.284], [9.224, 0.952, 10.872], [10.436, 4.712, 13.432], [6.837, 1.345, 11.424], [5.727, 10.25, 13.146], [4.899, 9.271, 17.447]]}, "structure_after_r2SCAN": {"cell_angstrom": [10.5, 10.5, 31.0], "elements": "O O O O Si Si O Si Si Si Si O O Si O O O O Si O O O Si O O O Si Si O Si Si Si Si O O O O Si O O O Si O Si O O O O Si O O O O O O Si Si O Si O O O O O Si O O O O Si O O Hf O O O O O O O O O O O O O O Hf O Hf O Hf O O Hf O O O O O Hf Hf O Hf O O O O O Hf O Hf Hf Hf O Hf O Hf O Hf O O O O O O Hf Hf Hf O Hf O O O Hf Hf Hf O O O O Hf Hf O O Po Po Po O O Po O Po Po O O O Po O O O O O Po Po O O O Po O O Po O O O O O O O Po", "tags": "111001101011111101001001001001000101011101111011100000110100111010100101112111121122211222112212121121212222222112221212121211122212112121121112111111111111111111111111111111111111", "positions_angstrom": [[1.317, 4.686, 11.237], [10.448, 9.343, 9.641], [9.073, 7.361, 10.699], [1.158, 9.436, 7.255], [10.282, 9.322, 8.061], [7.185, 6.524, 14.109], [9.926, 10.46, 17.091], [3.871, 9.848, 6.569], [1.39, 4.807, 12.847], [7.702, 5.45, 6.52], [3.813, 0.222, 9.447], [3.889, 6.811, 10.805], [10.277, 4.483, 9.201], [8.966, 3.975, 13.837], [2.167, 6.264, 12.944], [10.46, 8.969, 12.258], [6.388, 6.367, 6.321], [7.713, 5.011, 13.753], [8.786, 3.986, 8.914], [4.925, 8.612, 6.399], [1.852, 2.713, 9.775], [4.45, 1.598, 8.89], [5.206, 7.167, 7.082], [7.938, 10.538, 14.487], [5.641, 7.363, 8.647], [8.546, 9.056, 5.481], [2.628, 7.305, 11.731], [4.771, 2.083, 7.377], [7.656, 3.997, 5.786], [1.284, 4.235, 9.712], [1.164, 9.407, 5.643], [3.706, 4.853, 7.977], [9.131, 0.048, 5.884], [4.826, 4.991, 9.199], [3.899, 6.18, 7.042], [8.056, 3.444, 10.257], [9.299, 10.493, 7.514], [8.173, 2.223, 11.298], [7.182, 9.177, 11.12], [0.425, 7.828, 20.12], [9.624, 7.906, 7.6], [7.614, 7.623, 11.376], [3.067, 8.588, 12.578], [6.387, 0.496, 14.411], [4.878, 10.122, 10.511], [0.422, 7.996, 5.235], [2.395, 0.288, 10.214], [6.518, 6.526, 10.869], [5.199, 6.428, 9.914], [3.931, 3.467, 7.145], [6.352, 2.299, 7.245], [4.395, 0.877, 6.334], [0.125, 0.099, 5.177], [2.744, 9.601, 5.384], [0.829, 4.654, 15.977], [1.368, 1.448, 10.666], [9.46, 7.758, 5.965], [8.916, 3.364, 15.35], [7.792, 2.586, 6.591], [8.871, 6.288, 5.744], [6.493, 5.904, 18.343], [8.669, 2.769, 12.74], [5.588, 6.525, 14.084], [8.246, 1.367, 5.602], [6.132, 10.358, 11.492], [8.867, 2.793, 7.803], [1.338, 7.441, 10.737], [2.251, 5.004, 8.676], [7.91, 5.144, 8.126], [10.438, 8.245, 10.822], [3.472, 9.816, 8.157], [1.603, 1.152, 16.714], [1.664, 2.867, 20.424], [4.038, 1.909, 12.148], [1.21, 9.776, 25.8], [1.822, 7.368, 16.104], [5.434, 6.053, 21.476], [8.124, 2.716, 22.051], [4.751, 7.728, 16.854], [6.453, 6.277, 25.803], [2.348, 3.746, 13.549], [5.684, 8.05, 20.104], [1.525, 8.025, 23.984], [9.268, 9.78, 25.751], [9.264, 6.284, 25.758], [0.134, 9.862, 21.715], [8.185, 0.962, 20.122], [5.305, 1.028, 25.372], [4.055, 4.535, 23.79], [7.897, 6.281, 24.281], [2.975, 9.719, 22.038], [4.341, 8.045, 21.655], [4.055, 1.028, 23.785], [6.78, 4.53, 23.988], [7.048, 6.465, 20.292], [6.78, 1.029, 23.987], [2.942, 6.293, 22.221], [4.011, 6.288, 25.748], [8.244, 8.09, 20.106], [0.165, 2.733, 21.846], [5.309, 4.529, 25.375], [4.322, 1.057, 21.584], [6.779, 8.029, 23.99], [4.222, 4.498, 21.768], [1.528, 1.028, 23.983], [9.307, 1.029, 23.797], [9.267, 2.779, 25.752], [6.454, 9.779, 25.803], [1.525, 4.531, 23.978], [2.643, 9.777, 24.267], [4.012, 9.78, 25.74], [9.502, 1.036, 21.653], [1.543, 6.238, 20.731], [0.062, 1.027, 25.378], [9.306, 4.531, 23.798], [5.304, 8.028, 25.376], [5.445, 9.817, 21.838], [0.063, 4.528, 25.379], [3.562, 1.723, 14.812], [0.06, 8.026, 25.382], [8.139, 9.764, 22.118], [1.209, 6.274, 25.802], [0.353, 4.624, 20.186], [1.21, 2.781, 25.794], [7.782, 7.516, 12.975], [0.266, 1.34, 19.66], [7.0, 2.6, 20.094], [2.645, 6.279, 24.27], [7.895, 9.779, 24.279], [4.012, 2.78, 25.739], [9.415, 4.501, 21.667], [6.454, 2.779, 25.799], [7.725, 2.784, 18.118], [8.145, 6.352, 22.093], [7.897, 2.779, 24.278], [9.535, 8.089, 21.684], [2.644, 2.78, 24.265], [7.87, 4.533, 20.294], [2.904, 1.172, 20.187], [9.307, 8.026, 23.797], [0.14, 6.268, 22.12], [1.209, 9.385, 16.312], [6.858, 9.78, 20.298], [4.054, 8.027, 23.787], [6.675, 9.707, 18.202], [3.758, 7.213, 15.088], [3.364, 2.412, 17.034], [9.906, 10.486, 13.428], [4.943, 3.712, 18.294], [9.173, 5.201, 17.768], [7.657, 4.339, 16.843], [2.922, 2.81, 22.148], [1.72, 9.611, 20.088], [2.969, 0.147, 13.373], [9.905, 8.956, 14.869], [2.191, 9.395, 18.036], [1.183, 10.522, 14.462], [-0.04, 1.91, 17.664], [10.09, 7.927, 17.156], [5.81, 10.14, 15.663], [2.975, 7.809, 20.172], [5.436, 2.962, 21.454], [7.821, 6.94, 15.551], [4.471, 5.666, 18.119], [4.375, 3.168, 13.592], [2.93, 4.649, 20.226], [10.299, 1.615, 10.092], [4.066, 5.324, 16.143], [8.445, 8.872, 16.322], [1.231, 1.231, 12.257], [6.154, 2.085, 14.389], [0.599, 5.994, 17.301], [5.649, 0.989, 19.981], [3.218, 9.494, 15.416], [1.773, 3.067, 18.375], [9.232, 1.001, 10.85], [10.347, 4.7, 13.374], [6.844, 1.318, 11.366], [5.684, 10.262, 13.071], [4.756, 9.852, 17.377]]}, "run_times": ["melt and quench of 2 cells with the learned potential PET-MAD, 64 runs (180 atoms): 2,282 to 5,614 s each on 4 vCPUs (AMD EPYC, Intel Xeon).", "r²SCAN relaxation, 125 runs (180 atoms): 620 to 2,383 s each on 16 vCPUs (AMD EPYC, Intel Xeon).", "HSE06 single point, 4 runs (180 atoms): 995 to 1,113 s each on 16 vCPUs (AMD EPYC)."]}